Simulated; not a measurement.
{"formula": "Ag2GeSe2S", "space_group": "Cmc2_1", "property": "Seebeck coefficient against doping and temperature", "of": {"carriers": "electrons"}, "method": {"name": "Boltzmann equation at a constant relaxation time, on HSE06's bands with spin–orbit coupling, as our own script fitted them to its levels and r²SCAN's", "program": "The DFT code and BoltzTraP2 26.3.1", "known_error": "In our tests on 16 doped crystals with gaps under 1 eV in r²SCAN, it missed 66 measured coefficients by 20 μV/K in the median, and nine in ten by under 70."}, "notes": ["BoltzTraP2 interpolated the bands from 198 k-points that symmetry leaves distinct, and misses further points near the edges by about 2 meV.", "Each mass is that of one parabolic band with as many electrons and the same conductivity or Seebeck coefficient.", "The values without an axis are for grains of all orientations side by side.", "While one sign of carrier conducts, the coefficient depends on how the relaxation time changes with energy, and not on its length. The second set of values has scattering in proportion to the density of states, which in doped crystals missed measurements by more, nearly always falling short, and sometimes had the wrong sign.", "The highest power factor is sought among the dopings of 10¹⁷ to 10²¹ per cm³ that give the coefficient the carriers' own sign, and leave the Fermi level within 0.5 eV of the gap.", "Doping only moves the Fermi level in the static crystal's bands, which is crude at 10²¹ per cm³. Phonon drag and polarons are left out, and whether the crystal can be so doped or so heated isn't calculated.", "The remaining notes are on the crystal's structure and ground state.", "r²SCAN+rVV10 puts Cu's and Ag's filled d levels too high, so such a compound's gap is typically 0.6 to 1.1 eV too narrow, and can close."], "caution": "Some of these results are doubtful; see the notes after them.", "values": {"net_doping_per_cm3": [1e+18, 1e+19, 1e+20, 1e+21], "seebeck_coefficient_microvolt_per_K": {"300 K": [-256, -97, -26, null], "600 K": [-349, -167, -53, null], "900 K": [-407, -220, -85, null]}, "seebeck_coefficient_with_scattering_by_density_of_states_microvolt_per_K": {"300 K": [-203, -57, 1, null], "600 K": [-288, -112, -2, null], "900 K": [-341, -154, -14, null]}, "seebeck_coefficient_by_axis_microvolt_per_K": {"a": {"300 K": [-256, -97, -25, null], "600 K": [-349, -167, -51, null], "900 K": [-406, -218, -82, null]}, "b": {"300 K": [-255, -97, -24, null], "600 K": [-348, -166, -48, null], "900 K": [-404, -216, -77, null]}, "c": {"300 K": [-256, -97, -28, null], "600 K": [-349, -168, -57, null], "900 K": [-410, -222, -90, null]}}, "conductivity_over_relaxation_time_1e18_per_ohm_m_s": {"300 K": [0.17, 1.6, 10, null], "600 K": [0.16, 1.5, 9.9, null], "900 K": [0.14, 1.3, 8.8, null]}, "conductivity_over_relaxation_time_by_axis_1e18_per_ohm_m_s": {"a": {"300 K": [0.13, 1.2, 7.7, null], "600 K": [0.12, 1.1, 7.4, null], "900 K": [0.11, 0.99, 6.6, null]}, "b": {"300 K": [0.15, 1.4, 8.6, null], "600 K": [0.14, 1.3, 8.2, null], "900 K": [0.12, 1.1, 7.3, null]}, "c": {"300 K": [0.24, 2.2, 15, null], "600 K": [0.21, 2.0, 14, null], "900 K": [0.19, 1.8, 13, null]}}, "undoped_seebeck_coefficient_microvolt_per_K": {"600 K": -646, "900 K": -431}, "undoped_seebeck_coefficient_with_scattering_by_density_of_states_microvolt_per_K": {"600 K": -879, "900 K": -584}, "undoped_seebeck_coefficient_by_axis_microvolt_per_K": {"a": {"600 K": -369, "900 K": -258}, "b": {"600 K": -734, "900 K": -474}, "c": {"600 K": -784, "900 K": -520}}, "undoped_conductivity_over_relaxation_time_1e18_per_ohm_m_s": {"600 K": 0.00015, "900 K": 0.0083}, "undoped_conductivity_over_relaxation_time_by_axis_1e18_per_ohm_m_s": {"a": {"600 K": 0.00014, "900 K": 0.0072}, "b": {"600 K": 0.00013, "900 K": 0.0069}, "c": {"600 K": 0.0002, "900 K": 0.011}}, "undoped_carriers_of_each_sign_per_cm3": {"600 K": 830000000000000.0, "900 K": 5.1e+16}, "fermi_level_above_the_conduction_band_bottom_eV": {"300 K": [-0.01, 0.1, 0.38, null], "600 K": [-0.08, 0.07, 0.36, null], "900 K": [-0.17, 0.02, 0.33, null]}, "conductivity_mass_in_electron_masses": {"300 K": [0.16, 0.18, 0.27, null], "600 K": [0.18, 0.19, 0.29, null], "900 K": [0.2, 0.22, 0.32, null]}, "seebeck_mass_in_electron_masses": {"300 K": [0.15, 0.16, 0.19, null], "600 K": [0.16, 0.17, 0.19, null], "900 K": [0.17, 0.18, 0.21, null]}, "highest_power_factor_over_relaxation_time_1e10_W_per_m_K2_s": {"300 K": 1.6, "600 K": 4.2, "900 K": 7.3}, "doping_at_that_power_factor_per_cm3": {"300 K": 6e+18, "600 K": 2e+19, "900 K": 3e+19}, "seebeck_coefficient_at_that_power_factor_microvolt_per_K": {"300 K": -130, "600 K": -139, "900 K": -145}, "gap_of_these_bands_eV": 1.05}, "structure": {"cell": {"a": 12.096, "b": 7.22, "c": 6.564}, "sites": [["Ag", "8b", 0.1376, 0.1498, 0], ["Ge", "4a", 0, 0.3439, 0.475], ["Se", "8b", 0.1633, 0.1955, 0.3924], ["S", "4a", 0, 0.3657, 0.8344]], "relaxed_in": "r²SCAN+rVV10", "starting_structure": "a calculated one from the Alexandria database"}, "ground_state": {"method": "r²SCAN+rVV10", "program": "dft", "energy_above_hull_meV_per_atom": 31, "magnetic_order": "none"}, "notes_on_the_results": {"notes": ["The bands are r²SCAN's, corrected by a fit to HSE06's own levels at 38 k-points. Near the edges the fit misses a point that is left out of it by about 4 meV, on average.", "The bands have a gap of 1.05 eV, against a gap of 0.48 eV in r²SCAN with spin–orbit coupling.", "Within 0.3 eV of their bottom, the conduction bands have minima at Γ (one valley).", "The undoped values hang on the gap, and the coefficient above all on the assumption that electrons and holes have the same relaxation time. At 600 and 900 K they hold only for a perfect crystal, since a real one's defects can outnumber so few carriers. At 600 K the coefficient can be tens of μV/K off, since the sums count no state over 18 kT from the Fermi level. At 300 K the gap is too wide for the sums to give them.", "A null Seebeck coefficient at one doping is where the Fermi level would lie over 0.5 eV beyond the gap, which wasn't calculated."]}, "run_times": {"this_property": ["r²SCAN single point, 2 runs (12 atoms): 14 s (36 k-points) and 29 s (120 k-points) on 4 vCPUs (AMD EPYC).", "r²SCAN single point with band energies (12 atoms, 96 k-points, bands at 93 k-points): 29 s on 16 vCPUs (AMD EPYC).", "r²SCAN single point with band energies (12 atoms, 96 k-points, bands at 8 k-points): 24 s on 4 vCPUs (AMD EPYC).", "r²SCAN+SOC single point with band energies, 9 runs (12 atoms, 72 k-points): from 26 s (bands at 4 k-points) to 62 s (bands at 52 k-points) on 16 vCPUs (AMD EPYC), summing to 6.3 min.", "Gaussian-process model of a hybrid's correction to the bands, 3 runs: 1 to 2 s each on 4 vCPUs (Intel Xeon), summing to 5 s.", "HSE06+SOC single point with band energies, 5 runs (12 atoms, 3×3×3 k-mesh, bands at 6 k-points, light settings): 2.7 to 3.4 min each on 32 vCPUs, summing to 15 min.", "BoltzTraP2, band interpolation and Boltzmann transport (12 atoms, 14 bands, 198 irreducible k-points): 8 s on 4 vCPUs (Intel Xeon).", "BoltzTraP2, band interpolation and search for valleys (12 atoms, 14 bands, 198 irreducible k-points): 6 s on 4 vCPUs (Intel Xeon).", "Together these used 10 vCPU-hours."]}}